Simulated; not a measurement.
{"material": "amorphous Ga₀.₆Ge₀.₄O₁.₂₄N₀.₃₁ on GaN", "family": "amorphous insulators on GaN and silicon carbide", "design": {"channel": "GaN", "host": "Ga", "guest": "Ge", "share": 0.4, "nitrogen": 0.2}, "what": "one periodic stack of amorphous Ga₀.₆Ge₀.₄O₁.₂₄N₀.₃₁ and GaN(0001), with two interfaces", "formula": "Ga150Ge20H18N136O70", "method": "Quenched from the melt with the learned potential PET-MAD, and partly relaxed in r²SCAN with the channel's inner planes held. The barriers use this stack's line-up, HSE06 edges for the channel, and dielectric-dependent PBE0 edges for the vibrating glass. The channel is two mirrored halves, whose backs are capped with hydrogen and face each other across a gap.", "check_against_measurements": {"summary": "Barriers for holes were compared with 18 photoemission values from three groups, mostly of simple oxides on GaN. A change of insulator within one group's values was 0.63 eV off, against 1.03 eV for predicting no change, but among the metal oxides alone it was hardly better than predicting no change. Barriers for electrons failed the same check (1.6 eV off, no better than no change), and oxynitrides, the interface's own dipole and the other properties are unchecked.", "properties": {"barrier for holes": {"bar": "missed, with an error in a change of 0.63 eV, where 0.5 was allowed and predicting no change gives 1.03", "least_change_taken_as_resolved": "0.65 eV"}}, "failed": {"barrier for electrons": "an error in a change of 1.63 eV, against a bar of 0.50 and 1.60 for predicting no change"}}, "known_limit": "Against 12 measured cases on GaN and SiC, ten of this method's conduction edges were within about 0.8 eV, as often high as low. MgO's was about 3 eV too low, and that of an oxide of Al and Ti 1.5 eV too high. So a change in the barrier for electrons between insulators was no better than predicting none.", "caveats": ["By our own rule, a cell is partly crystallised if its cations' strongest Bragg peak is over half a perfect crystal's. Glassy ones have 0.15 to 0.4 of it, and some lie between.", "The hybrid's gaps of these glasses can miss those of real films by about 2 eV either way. Silica's is 9.9 eV against a measured 8.9 (Afanas'ev and Stesmans, 2000), and MgO's barriers on GaN are 2.3 eV for holes and 0.1 for electrons, against a measured 1.2 and 2.8 (Supardan and colleagues, 2019)."], "against_photoemission": "This very pair wasn't compared. In the check's Ga₂O₃ on GaN, the insulator's conduction edge over the channel's valence edge is 0.38 eV below one group's measured value, and the barrier for holes is within 0.1 eV of one group's measured value. Nitrogen moves the valence edge, and this design may miss by another amount.", "quench_ps": 13.8, "partly_crystallised": false, "strongest_bragg_peak_of_the_cations": 0.227, "barriers_ev": {"electrons": 0.892, "holes": 0.21}, "r2scan_gap_at_one_k_point_ev": 1.632, "largest_force_left_ev_angstrom": 0.121, "structure_from_learned_potential": {"lattice_angstrom": [[9.567, 5.524, 0.0], [-9.567, 5.524, 0.0], [0.0, 0.0, 48.184]], "sites_fractional": [["Ga", 0.9996, 0.5003, 0.5815], ["Ga", 0.1659, 0.8325, 0.5805], ["Ga", 0.0025, 0.0006, 0.5815], ["Ga", 0.1654, 0.3299, 0.5836], ["Ga", 0.3302, 0.6666, 0.5824], ["Ga", 0.3355, 0.1668, 0.5805], ["Ga", 0.5013, 0.51, 0.5828], ["Ga", 0.673, 0.8352, 0.5862], ["Ga", 0.5021, 0.0003, 0.5809], ["Ga", 0.6666, 0.3332, 0.5814], ["Ga", 0.8358, 0.6719, 0.5837], ["Ga", 0.835, 0.1675, 0.5804], ["N", 0.1648, 0.6655, 0.5685], ["N", 0.3342, 0.9985, 0.5678], ["N", 0.1681, 0.1664, 0.5688], ["N", 0.3302, 0.4997, 0.569], ["N", 0.5036, 0.8312, 0.5708], ["N", 0.5017, 0.3395, 0.5702], ["N", 0.6704, 0.6713, 0.5697], ["N", 0.8344, 0.9994, 0.5696], ["N", 0.6675, 0.1677, 0.5678], ["N", 0.8322, 0.5022, 0.5695], ["N", 0.0007, 0.8349, 0.5681], ["N", 0.0031, 0.336, 0.5686], ["Ga", 0.1666, 0.6663, 0.5281], ["Ga", 0.3333, 0.9994, 0.5278], ["Ga", 0.1664, 0.1669, 0.5283], ["Ga", 0.3325, 0.4995, 0.5288], ["Ga", 0.5012, 0.8325, 0.5293], ["Ga", 0.5005, 0.3349, 0.5287], ["Ga", 0.6676, 0.6679, 0.5291], ["Ga", 0.8329, 0.9989, 0.5287], ["Ga", 0.6668, 0.1668, 0.5278], ["Ga", 0.8333, 0.5009, 0.5286], ["Ga", 0.9997, 0.8333, 0.5281], ["Ga", 0.0012, 0.3341, 0.5283], ["N", 0.0, 0.5, 0.5151], ["N", 0.1667, 0.8333, 0.5151], ["N", 0.0, 0.0, 0.5151], ["N", 0.1667, 0.3333, 0.5151], ["N", 0.3333, 0.6667, 0.5151], ["N", 0.3333, 0.1667, 0.5151], ["N", 0.5, 0.5, 0.5151], ["N", 0.6667, 0.8333, 0.5151], ["N", 0.5, 0.0, 0.5151], ["N", 0.6667, 0.3333, 0.5151], ["N", 0.8333, 0.6667, 0.5151], ["N", 0.8333, 0.1667, 0.5151], ["Ga", 0.0, 0.5, 0.4745], ["Ga", 0.1667, 0.8333, 0.4745], ["Ga", 0.0, 0.0, 0.4745], ["Ga", 0.1667, 0.3333, 0.4745], ["Ga", 0.3333, 0.6667, 0.4745], ["Ga", 0.3333, 0.1667, 0.4745], ["Ga", 0.5, 0.5, 0.4745], ["Ga", 0.6667, 0.8333, 0.4745], ["Ga", 0.5, 0.0, 0.4745], ["Ga", 0.6667, 0.3333, 0.4745], ["Ga", 0.8333, 0.6667, 0.4745], ["Ga", 0.8333, 0.1667, 0.4745], ["N", 0.1667, 0.6667, 0.4612], ["N", 0.3333, 1.0, 0.4612], ["N", 0.1667, 0.1667, 0.4612], ["N", 0.3333, 0.5, 0.4612], ["N", 0.5, 0.8333, 0.4612], ["N", 0.5, 0.3333, 0.4612], ["N", 0.6667, 0.6667, 0.4612], ["N", 0.8333, 1.0, 0.4612], ["N", 0.6667, 0.1667, 0.4612], ["N", 0.8333, 0.5, 0.4612], ["N", 0.0, 0.8333, 0.4612], ["N", 1.0, 0.3333, 0.4612], ["Ga", 0.1667, 0.6667, 0.4206], ["Ga", 0.3333, 1.0, 0.4206], ["Ga", 0.1667, 0.1667, 0.4206], ["Ga", 0.3333, 0.5, 0.4206], ["Ga", 0.5, 0.8333, 0.4206], ["Ga", 0.5, 0.3333, 0.4206], ["Ga", 0.6667, 0.6667, 0.4206], ["Ga", 0.8333, 1.0, 0.4206], ["Ga", 0.6667, 0.1667, 0.4206], ["Ga", 0.8333, 0.5, 0.4206], ["Ga", 0.0, 0.8333, 0.4206], ["Ga", 1.0, 0.3333, 0.4206], ["N", 0.0, 0.5, 0.4073], ["N", 0.1667, 0.8333, 0.4073], ["N", 0.0, 0.0, 0.4073], ["N", 0.1667, 0.3333, 0.4073], ["N", 0.3333, 0.6667, 0.4073], ["N", 0.3333, 0.1667, 0.4073], ["N", 0.5, 0.5, 0.4073], ["N", 0.6667, 0.8333, 0.4073], ["N", 0.5, 0.0, 0.4073], ["N", 0.6667, 0.3333, 0.4073], ["N", 0.8333, 0.6667, 0.4073], ["N", 0.8333, 0.1667, 0.4073], ["Ga", 0.0, 0.5, 0.3667], ["Ga", 0.1667, 0.8333, 0.3667], ["Ga", 0.0, 0.0, 0.3667], ["Ga", 0.1667, 0.3333, 0.3667], ["Ga", 0.3333, 0.6667, 0.3667], ["Ga", 0.3333, 0.1667, 0.3667], ["Ga", 0.5, 0.5, 0.3667], ["Ga", 0.6667, 0.8333, 0.3667], ["Ga", 0.5, 0.0, 0.3667], ["Ga", 0.6667, 0.3333, 0.3667], ["Ga", 0.8333, 0.6667, 0.3667], ["Ga", 0.8333, 0.1667, 0.3667], ["N", 0.1667, 0.6667, 0.3534], ["N", 0.3333, 1.0, 0.3534], ["N", 0.1667, 0.1667, 0.3534], ["N", 0.3333, 0.5, 0.3534], ["N", 0.5, 0.8333, 0.3534], ["N", 0.5, 0.3333, 0.3534], ["N", 0.6667, 0.6667, 0.3534], ["N", 0.8333, 1.0, 0.3534], ["N", 0.6667, 0.1667, 0.3534], ["N", 0.8333, 0.5, 0.3534], ["N", 0.0, 0.8333, 0.3534], ["N", 1.0, 0.3333, 0.3534], ["H", 0.3333, 1.0, 0.3322], ["H", 0.1667, 0.1667, 0.3322], ["H", 0.3333, 0.5, 0.3322], ["H", 0.5, 0.8333, 0.3322], ["H", 0.6667, 0.6667, 0.3322], ["H", 0.6667, 0.1667, 0.3322], ["H", 0.8333, 0.5, 0.3322], ["H", 0.0, 0.8333, 0.3322], ["H", 1.0, 0.3333, 0.3322], ["Ga", 0.9942, 0.4933, 0.9994], ["Ga", 0.1633, 0.8292, 0.0013], ["Ga", 0.9953, 0.9927, 0.9997], ["Ga", 0.1649, 0.3292, 0.0005], ["Ga", 0.3288, 0.6637, 0.0038], ["Ga", 0.328, 0.1627, 0.0006], ["Ga", 0.4937, 0.4922, 1.0], ["Ga", 0.6589, 0.8236, 0.9984], ["Ga", 0.4976, 0.9998, 0.0009], ["Ga", 0.6643, 0.3277, 0.0005], ["Ga", 0.8324, 0.6612, 0.0016], ["Ga", 0.832, 0.1632, 0.9999], ["N", 0.16, 0.6613, 0.0139], ["N", 0.3294, 0.9971, 0.0137], ["N", 0.1611, 0.161, 0.0133], ["N", 0.3303, 0.4956, 0.0143], ["N", 0.4982, 0.8329, 0.0134], ["N", 0.4966, 0.3282, 0.0128], ["N", 0.6628, 0.6592, 0.0126], ["N", 0.8267, 0.9924, 0.0117], ["N", 0.6661, 0.1627, 0.0137], ["N", 0.83, 0.4941, 0.0139], ["N", 0.9974, 0.829, 0.0143], ["N", 0.9987, 0.3294, 0.0132], ["Ga", 0.165, 0.6658, 0.0544], ["Ga", 0.333, 0.9998, 0.0542], ["Ga", 0.1657, 0.1657, 0.0539], ["Ga", 0.3329, 0.4988, 0.0545], ["Ga", 0.501, 0.8343, 0.0541], ["Ga", 0.4999, 0.3329, 0.0538], ["Ga", 0.6662, 0.6659, 0.0536], ["Ga", 0.8324, 0.9989, 0.0532], ["Ga", 0.6672, 0.1665, 0.054], ["Ga", 0.8333, 0.4992, 0.0541], ["Ga", 0.9999, 0.8331, 0.0544], ["Ga", 0.0, 0.3332, 0.0538], ["N", 0.0, 0.5, 0.0672], ["N", 0.1667, 0.8333, 0.0672], ["N", 0.0, 0.0, 0.0672], ["N", 0.1667, 0.3333, 0.0672], ["N", 0.3333, 0.6667, 0.0672], ["N", 0.3333, 0.1667, 0.0672], ["N", 0.5, 0.5, 0.0672], ["N", 0.6667, 0.8333, 0.0672], ["N", 0.5, 0.0, 0.0672], ["N", 0.6667, 0.3333, 0.0672], ["N", 0.8333, 0.6667, 0.0672], ["N", 0.8333, 0.1667, 0.0672], ["Ga", 0.0, 0.5, 0.1078], ["Ga", 0.1667, 0.8333, 0.1078], ["Ga", 0.0, 0.0, 0.1078], ["Ga", 0.1667, 0.3333, 0.1078], ["Ga", 0.3333, 0.6667, 0.1078], ["Ga", 0.3333, 0.1667, 0.1078], ["Ga", 0.5, 0.5, 0.1078], ["Ga", 0.6667, 0.8333, 0.1078], ["Ga", 0.5, 0.0, 0.1078], ["Ga", 0.6667, 0.3333, 0.1078], ["Ga", 0.8333, 0.6667, 0.1078], ["Ga", 0.8333, 0.1667, 0.1078], ["N", 0.1667, 0.6667, 0.1211], ["N", 0.3333, 1.0, 0.1211], ["N", 0.1667, 0.1667, 0.1211], ["N", 0.3333, 0.5, 0.1211], ["N", 0.5, 0.8333, 0.1211], ["N", 0.5, 0.3333, 0.1211], ["N", 0.6667, 0.6667, 0.1211], ["N", 0.8333, 1.0, 0.1211], ["N", 0.6667, 0.1667, 0.1211], ["N", 0.8333, 0.5, 0.1211], ["N", 0.0, 0.8333, 0.1211], ["N", 1.0, 0.3333, 0.1211], ["Ga", 0.1667, 0.6667, 0.1617], ["Ga", 0.3333, 1.0, 0.1617], ["Ga", 0.1667, 0.1667, 0.1617], ["Ga", 0.3333, 0.5, 0.1617], ["Ga", 0.5, 0.8333, 0.1617], ["Ga", 0.5, 0.3333, 0.1617], ["Ga", 0.6667, 0.6667, 0.1617], ["Ga", 0.8333, 1.0, 0.1617], ["Ga", 0.6667, 0.1667, 0.1617], ["Ga", 0.8333, 0.5, 0.1617], ["Ga", 0.0, 0.8333, 0.1617], ["Ga", 1.0, 0.3333, 0.1617], ["N", 0.0, 0.5, 0.175], ["N", 0.1667, 0.8333, 0.175], ["N", 0.0, 0.0, 0.175], ["N", 0.1667, 0.3333, 0.175], ["N", 0.3333, 0.6667, 0.175], ["N", 0.3333, 0.1667, 0.175], ["N", 0.5, 0.5, 0.175], ["N", 0.6667, 0.8333, 0.175], ["N", 0.5, 0.0, 0.175], ["N", 0.6667, 0.3333, 0.175], ["N", 0.8333, 0.6667, 0.175], ["N", 0.8333, 0.1667, 0.175], ["Ga", 0.0, 0.5, 0.2156], ["Ga", 0.1667, 0.8333, 0.2156], ["Ga", 0.0, 0.0, 0.2156], ["Ga", 0.1667, 0.3333, 0.2156], ["Ga", 0.3333, 0.6667, 0.2156], ["Ga", 0.3333, 0.1667, 0.2156], ["Ga", 0.5, 0.5, 0.2156], ["Ga", 0.6667, 0.8333, 0.2156], ["Ga", 0.5, 0.0, 0.2156], ["Ga", 0.6667, 0.3333, 0.2156], ["Ga", 0.8333, 0.6667, 0.2156], ["Ga", 0.8333, 0.1667, 0.2156], ["N", 0.1667, 0.6667, 0.2289], ["N", 0.3333, 1.0, 0.2289], ["N", 0.1667, 0.1667, 0.2289], ["N", 0.3333, 0.5, 0.2289], ["N", 0.5, 0.8333, 0.2289], ["N", 0.5, 0.3333, 0.2289], ["N", 0.6667, 0.6667, 0.2289], ["N", 0.8333, 1.0, 0.2289], ["N", 0.6667, 0.1667, 0.2289], ["N", 0.8333, 0.5, 0.2289], ["N", 0.0, 0.8333, 0.2289], ["N", 1.0, 0.3333, 0.2289], ["H", 0.3333, 1.0, 0.2501], ["H", 0.1667, 0.1667, 0.2501], ["H", 0.3333, 0.5, 0.2501], ["H", 0.5, 0.8333, 0.2501], ["H", 0.6667, 0.6667, 0.2501], ["H", 0.6667, 0.1667, 0.2501], ["H", 0.8333, 0.5, 0.2501], ["H", 0.0, 0.8333, 0.2501], ["H", 1.0, 0.3333, 0.2501], ["O", 0.1364, 0.785, 0.8584], ["O", 0.0119, 0.8547, 0.6614], ["N", 0.4081, 0.5911, 0.7827], ["O", 0.513, 0.2549, 0.8036], ["Ga", 0.3348, 0.7161, 0.7772], ["O", 0.7111, 0.8499, 0.625], ["Ge", 0.8693, 0.8925, 0.6452], ["N", 0.9976, 0.4914, 0.9591], ["O", 0.854, 0.0214, 0.8953], ["O", 0.9638, 0.4912, 0.6213], ["Ga", 0.3547, 0.5099, 0.8253], ["O", 0.2047, 0.3727, 0.8101], ["N", 0.0527, 0.3374, 0.9072], ["N", 0.5239, 0.215, 0.6697], ["Ga", 0.1071, 0.8228, 0.6913], ["Ge", 0.3551, 0.1349, 0.6874], ["Ga", 0.2984, 0.1476, 0.8911], ["O", 0.9457, 0.7156, 0.7689], ["Ga", 0.2909, 0.293, 0.9407], ["O", 0.2953, 0.6462, 0.6213], ["O", 0.4449, 0.4763, 0.9616], ["O", 0.838, 0.1842, 0.9613], ["Ga", 0.5277, 0.859, 0.8293], ["O", 0.6952, 0.7258, 0.7474], ["N", 0.1788, 0.6625, 0.9096], ["Ga", 0.5614, 0.7246, 0.6568], ["O", 0.9262, 0.2333, 0.8122], ["Ga", 0.6374, 0.6226, 0.8421], ["O", 0.4199, 0.3142, 0.9116], ["O", 0.6174, 0.0233, 0.9189], ["O", 0.0723, 0.0797, 0.8045], ["O", 0.9892, 0.8086, 0.9118], ["Ga", 0.3281, 0.0056, 0.9475], ["O", 0.7333, 0.2763, 0.7721], ["N", 0.1006, 0.315, 0.6835], ["O", 0.6393, 0.3604, 0.8691], ["O", 0.5985, 0.0599, 0.8102], ["Ge", 0.108, 0.0933, 0.7686], ["O", 0.8503, 0.6719, 0.8572], ["O", 0.8162, 0.288, 0.6683], ["N", 0.7438, 0.1674, 0.8651], ["Ga", 0.8233, 0.4766, 0.9425], ["Ge", 0.5875, 0.6137, 0.7738], ["O", 0.4671, 0.4358, 0.8414], ["O", 0.86, 0.7031, 0.6212], ["Ga", 0.5805, 0.4537, 0.8951], ["O", 0.2914, 0.9909, 0.9098], ["O", 0.9619, 0.992, 0.7486], ["O", 0.9813, 0.9576, 0.9621], ["O", 0.7157, 0.9336, 0.8337], ["Ga", 0.3198, 0.426, 0.7582], ["Ge", 0.296, 0.9478, 0.7483], ["Ga", 0.1762, 0.8143, 0.8944], ["O", 0.8191, 0.1818, 0.7216], ["O", 0.6193, 0.504, 0.697], ["O", 0.7799, 0.3193, 0.9166], ["O", 0.6785, 0.3281, 0.9624], ["Ga", 0.9835, 0.6619, 0.6407], ["Ge", 0.81, 0.3126, 0.7396], ["O", 0.6672, 0.299, 0.6207], ["O", 0.8571, 0.1903, 0.6181], ["O", 0.215, 0.126, 0.6667], ["O", 0.3247, 0.9749, 0.6577], ["Ge", 0.2557, 0.4607, 0.6946], ["Ga", 0.8844, 0.8087, 0.7449], ["Ga", 0.4832, 0.2777, 0.8392], ["Ga", 0.8516, 0.6343, 0.7997], ["Ga", 0.3171, 0.7954, 0.6488], ["O", 0.3018, 0.5207, 0.7274], ["O", 0.4816, 0.8292, 0.6638], ["O", 0.834, 0.5422, 0.6671], ["Ga", 0.7661, 0.1158, 0.8286], ["O", 0.4934, 0.5661, 0.6192], ["N", 0.2307, 0.7612, 0.7514], ["N", 0.1876, 0.3323, 0.6225], ["O", 0.386, 0.2523, 0.715], ["O", 0.0859, 0.1948, 0.8576], ["Ga", 0.6972, 0.3668, 0.68], ["N", 0.6912, 0.6347, 0.805], ["O", 0.2688, 0.5437, 0.8665], ["O", 0.4933, 0.6754, 0.8393], ["N", 0.1666, 0.8307, 0.9604], ["O", 0.5072, 0.0034, 0.619], ["N", 0.6241, 0.6376, 0.882], ["Ga", 0.0329, 0.6511, 0.7441], ["Ga", 0.4607, 0.6715, 0.8804], ["Ga", 0.9088, 0.2023, 0.6892], ["O", 0.1538, 0.154, 0.9104], ["O", 0.4746, 0.0522, 0.7564], ["O", 0.9217, 0.0637, 0.6642], ["Ga", 0.8152, 0.7064, 0.8934], ["O", 0.615, 0.7742, 0.9614], ["Ge", 0.6868, 0.0154, 0.8871], ["O", 0.969, 0.4665, 0.7405], ["O", 0.0228, 0.0053, 0.6209], ["N", 0.9532, 0.7327, 0.7158], ["O", 0.5298, 0.8652, 0.8741], ["Ge", 0.0216, 0.1744, 0.8914], ["O", 0.2646, 0.9729, 0.7103], ["O", 0.1384, 0.7042, 0.6681], ["O", 0.7493, 0.5424, 0.9156], ["O", 0.3442, 0.1396, 0.6183], ["O", 0.6862, 0.3449, 0.7201], ["O", 0.4024, 0.5958, 0.9158], ["N", 0.5028, 0.4375, 0.7581], ["Ge", 0.3219, 0.5002, 0.6336], ["Ge", 0.9842, 0.6294, 0.8505], ["Ge", 0.1225, 0.5049, 0.8881], ["N", 0.3862, 0.5416, 0.6686], ["Ge", 0.9988, 0.8226, 0.9487], ["O", 0.1551, 0.315, 0.9614], ["Ga", 0.7959, 0.6547, 0.6904], ["O", 0.8663, 0.6598, 0.9632], ["O", 0.7412, 0.7691, 0.6715], ["O", 0.3685, 0.803, 0.8099], ["Ga", 0.1084, 0.2086, 0.653], ["Ge", 0.5669, 0.1554, 0.7856], ["O", 0.3126, 0.1575, 0.9615], ["N", 0.9592, 0.4801, 0.8708], ["Ge", 0.0671, 0.2165, 0.8217], ["O", 0.4952, 0.0414, 0.9633], ["Ga", 0.0036, 0.3293, 0.9446], ["Ga", 0.1646, 0.6569, 0.9472], ["Ge", 0.7847, 0.3322, 0.8793], ["Ge", 0.5469, 0.3944, 0.7261], ["Ge", 0.4598, 0.6386, 0.9488], ["Ga", 0.1758, 0.9833, 0.6373], ["O", 0.2193, 0.0222, 0.7676], ["O", 0.3215, 0.6593, 0.9649], ["O", 0.1567, 0.817, 0.619], ["O", 0.9623, 0.5832, 0.8159], ["Ga", 0.6743, 0.166, 0.9431], ["O", 0.3476, 0.1328, 0.8575], ["Ge", 0.4819, 0.1255, 0.6369], ["Ge", 0.8333, 0.3186, 0.6323], ["O", 0.1678, 0.2583, 0.7558]]}, "structure_after_r2scan": {"lattice_angstrom": [[9.567, 5.524, 0.0], [-9.567, 5.524, 0.0], [0.0, 0.0, 48.184]], "sites_fractional": [["Ga", 0.0013, 0.4992, 0.5817], ["Ga", 0.1679, 0.833, 0.5808], ["Ga", 0.0032, 0.9999, 0.5817], ["Ga", 0.1686, 0.3306, 0.5839], ["Ga", 0.3323, 0.667, 0.5824], ["Ga", 0.3365, 0.1667, 0.5806], ["Ga", 0.5034, 0.5104, 0.5827], ["Ga", 0.6755, 0.8347, 0.5866], ["Ga", 0.5035, 0.0005, 0.5811], ["Ga", 0.6682, 0.3325, 0.5815], ["Ga", 0.8382, 0.6695, 0.5833], ["Ga", 0.8367, 0.1673, 0.5807], ["N", 0.1661, 0.6654, 0.5687], ["N", 0.3359, 0.9988, 0.5677], ["N", 0.1691, 0.1662, 0.5689], ["N", 0.3322, 0.5004, 0.5688], ["N", 0.5058, 0.8318, 0.5709], ["N", 0.5033, 0.3393, 0.5702], ["N", 0.6731, 0.6717, 0.5697], ["N", 0.8357, 0.9993, 0.5697], ["N", 0.6691, 0.1672, 0.5679], ["N", 0.8342, 0.4998, 0.5691], ["N", 0.0031, 0.8353, 0.5681], ["N", 0.0052, 0.3356, 0.5687], ["Ga", 0.1666, 0.6663, 0.5283], ["Ga", 0.3334, 0.9994, 0.5279], ["Ga", 0.1665, 0.1669, 0.5285], ["Ga", 0.3326, 0.4996, 0.5288], ["Ga", 0.5016, 0.8327, 0.5294], ["Ga", 0.5008, 0.335, 0.5288], ["Ga", 0.668, 0.6682, 0.5292], ["Ga", 0.833, 0.9989, 0.5289], ["Ga", 0.667, 0.1668, 0.5279], ["Ga", 0.8335, 0.5006, 0.5286], ["Ga", 0.0001, 0.8335, 0.5283], ["Ga", 0.0016, 0.3342, 0.5285], ["N", 0.0, 0.5, 0.5151], ["N", 0.1667, 0.8333, 0.5151], ["N", 0.0, 0.0, 0.5151], ["N", 0.1667, 0.3333, 0.5151], ["N", 0.3333, 0.6667, 0.5151], ["N", 0.3333, 0.1667, 0.5151], ["N", 0.5, 0.5, 0.5151], ["N", 0.6667, 0.8333, 0.5151], ["N", 0.5, 0.0, 0.5151], ["N", 0.6667, 0.3333, 0.5151], ["N", 0.8333, 0.6667, 0.5151], ["N", 0.8333, 0.1667, 0.5151], ["Ga", 0.0, 0.5, 0.4745], ["Ga", 0.1667, 0.8333, 0.4745], ["Ga", 0.0, 0.0, 0.4745], ["Ga", 0.1667, 0.3333, 0.4745], ["Ga", 0.3333, 0.6667, 0.4745], ["Ga", 0.3333, 0.1667, 0.4745], ["Ga", 0.5, 0.5, 0.4745], ["Ga", 0.6667, 0.8333, 0.4745], ["Ga", 0.5, 0.0, 0.4745], ["Ga", 0.6667, 0.3333, 0.4745], ["Ga", 0.8333, 0.6667, 0.4745], ["Ga", 0.8333, 0.1667, 0.4745], ["N", 0.1667, 0.6667, 0.4612], ["N", 0.3333, 1.0, 0.4612], ["N", 0.1667, 0.1667, 0.4612], ["N", 0.3333, 0.5, 0.4612], ["N", 0.5, 0.8333, 0.4612], ["N", 0.5, 0.3333, 0.4612], ["N", 0.6667, 0.6667, 0.4612], ["N", 0.8333, 1.0, 0.4612], ["N", 0.6667, 0.1667, 0.4612], ["N", 0.8333, 0.5, 0.4612], ["N", 0.0, 0.8333, 0.4612], ["N", 1.0, 0.3333, 0.4612], ["Ga", 0.1667, 0.6667, 0.4206], ["Ga", 0.3333, 1.0, 0.4206], ["Ga", 0.1667, 0.1667, 0.4206], ["Ga", 0.3333, 0.5, 0.4206], ["Ga", 0.5, 0.8333, 0.4206], ["Ga", 0.5, 0.3333, 0.4206], ["Ga", 0.6667, 0.6667, 0.4206], ["Ga", 0.8333, 1.0, 0.4206], ["Ga", 0.6667, 0.1667, 0.4206], ["Ga", 0.8333, 0.5, 0.4206], ["Ga", 0.0, 0.8333, 0.4206], ["Ga", 1.0, 0.3333, 0.4206], ["N", 0.0, 0.5, 0.4073], ["N", 0.1667, 0.8333, 0.4073], ["N", 0.0, 0.0, 0.4073], ["N", 0.1667, 0.3333, 0.4073], ["N", 0.3333, 0.6667, 0.4073], ["N", 0.3333, 0.1667, 0.4073], ["N", 0.5, 0.5, 0.4073], ["N", 0.6667, 0.8333, 0.4073], ["N", 0.5, 0.0, 0.4073], ["N", 0.6667, 0.3333, 0.4073], ["N", 0.8333, 0.6667, 0.4073], ["N", 0.8333, 0.1667, 0.4073], ["Ga", 0.0, 0.5, 0.3667], ["Ga", 0.1667, 0.8333, 0.3667], ["Ga", 0.0, 0.0, 0.3667], ["Ga", 0.1667, 0.3333, 0.3667], ["Ga", 0.3333, 0.6667, 0.3667], ["Ga", 0.3333, 0.1667, 0.3667], ["Ga", 0.5, 0.5, 0.3667], ["Ga", 0.6667, 0.8333, 0.3667], ["Ga", 0.5, 0.0, 0.3667], ["Ga", 0.6667, 0.3333, 0.3667], ["Ga", 0.8333, 0.6667, 0.3667], ["Ga", 0.8333, 0.1667, 0.3667], ["N", 0.1667, 0.6667, 0.3534], ["N", 0.3333, 1.0, 0.3534], ["N", 0.1667, 0.1667, 0.3534], ["N", 0.3333, 0.5, 0.3534], ["N", 0.5, 0.8333, 0.3534], ["N", 0.5, 0.3333, 0.3534], ["N", 0.6667, 0.6667, 0.3534], ["N", 0.8333, 1.0, 0.3534], ["N", 0.6667, 0.1667, 0.3534], ["N", 0.8333, 0.5, 0.3534], ["N", 0.0, 0.8333, 0.3534], ["N", 1.0, 0.3333, 0.3534], ["H", 0.3333, 1.0, 0.3322], ["H", 0.1667, 0.1667, 0.3322], ["H", 0.3333, 0.5, 0.3322], ["H", 0.5, 0.8333, 0.3322], ["H", 0.6667, 0.6667, 0.3322], ["H", 0.6667, 0.1667, 0.3322], ["H", 0.8333, 0.5, 0.3322], ["H", 0.0, 0.8333, 0.3322], ["H", 1.0, 0.3333, 0.3322], ["Ga", 0.995, 0.4977, 0.9987], ["Ga", 0.1644, 0.8335, 0.0009], ["Ga", 0.9964, 0.997, 0.9995], ["Ga", 0.1652, 0.3332, 0.9999], ["Ga", 0.3295, 0.6669, 0.0032], ["Ga", 0.329, 0.1672, 0.0001], ["Ga", 0.4943, 0.4965, 0.9996], ["Ga", 0.6599, 0.8279, 0.9983], ["Ga", 0.4983, 0.0041, 0.0006], ["Ga", 0.665, 0.3321, 0.0003], ["Ga", 0.8334, 0.6655, 0.0012], ["Ga", 0.8331, 0.1677, 0.9994], ["N", 0.1611, 0.6652, 0.0137], ["N", 0.3301, 0.0013, 0.0136], ["N", 0.1621, 0.1653, 0.0132], ["N", 0.3305, 0.4989, 0.0141], ["N", 0.4985, 0.8364, 0.0133], ["N", 0.4972, 0.3324, 0.0128], ["N", 0.6636, 0.6629, 0.0125], ["N", 0.8277, 0.9966, 0.0116], ["N", 0.6672, 0.1668, 0.0136], ["N", 0.8312, 0.4983, 0.0137], ["N", 0.9984, 0.8329, 0.0143], ["N", 0.9995, 0.3336, 0.013], ["Ga", 0.165, 0.6661, 0.0541], ["Ga", 0.333, 0.0002, 0.054], ["Ga", 0.1658, 0.1664, 0.0537], ["Ga", 0.3328, 0.4991, 0.0543], ["Ga", 0.5008, 0.8346, 0.0539], ["Ga", 0.4999, 0.3334, 0.0536], ["Ga", 0.6662, 0.6661, 0.0535], ["Ga", 0.8324, 0.9995, 0.053], ["Ga", 0.6672, 0.1668, 0.0539], ["Ga", 0.8335, 0.4997, 0.0539], ["Ga", 1.0, 0.8335, 0.0542], ["Ga", 0.0001, 0.3336, 0.0535], ["N", 0.0, 0.5, 0.0672], ["N", 0.1667, 0.8333, 0.0672], ["N", 0.0, 0.0, 0.0672], ["N", 0.1667, 0.3333, 0.0672], ["N", 0.3333, 0.6667, 0.0672], ["N", 0.3333, 0.1667, 0.0672], ["N", 0.5, 0.5, 0.0672], ["N", 0.6667, 0.8333, 0.0672], ["N", 0.5, 0.0, 0.0672], ["N", 0.6667, 0.3333, 0.0672], ["N", 0.8333, 0.6667, 0.0672], ["N", 0.8333, 0.1667, 0.0672], ["Ga", 0.0, 0.5, 0.1078], ["Ga", 0.1667, 0.8333, 0.1078], ["Ga", 0.0, 0.0, 0.1078], ["Ga", 0.1667, 0.3333, 0.1078], ["Ga", 0.3333, 0.6667, 0.1078], ["Ga", 0.3333, 0.1667, 0.1078], ["Ga", 0.5, 0.5, 0.1078], ["Ga", 0.6667, 0.8333, 0.1078], ["Ga", 0.5, 0.0, 0.1078], ["Ga", 0.6667, 0.3333, 0.1078], ["Ga", 0.8333, 0.6667, 0.1078], ["Ga", 0.8333, 0.1667, 0.1078], ["N", 0.1667, 0.6667, 0.1211], ["N", 0.3333, 1.0, 0.1211], ["N", 0.1667, 0.1667, 0.1211], ["N", 0.3333, 0.5, 0.1211], ["N", 0.5, 0.8333, 0.1211], ["N", 0.5, 0.3333, 0.1211], ["N", 0.6667, 0.6667, 0.1211], ["N", 0.8333, 1.0, 0.1211], ["N", 0.6667, 0.1667, 0.1211], ["N", 0.8333, 0.5, 0.1211], ["N", 0.0, 0.8333, 0.1211], ["N", 1.0, 0.3333, 0.1211], ["Ga", 0.1667, 0.6667, 0.1617], ["Ga", 0.3333, 1.0, 0.1617], ["Ga", 0.1667, 0.1667, 0.1617], ["Ga", 0.3333, 0.5, 0.1617], ["Ga", 0.5, 0.8333, 0.1617], ["Ga", 0.5, 0.3333, 0.1617], ["Ga", 0.6667, 0.6667, 0.1617], ["Ga", 0.8333, 1.0, 0.1617], ["Ga", 0.6667, 0.1667, 0.1617], ["Ga", 0.8333, 0.5, 0.1617], ["Ga", 0.0, 0.8333, 0.1617], ["Ga", 1.0, 0.3333, 0.1617], ["N", 0.0, 0.5, 0.175], ["N", 0.1667, 0.8333, 0.175], ["N", 0.0, 0.0, 0.175], ["N", 0.1667, 0.3333, 0.175], ["N", 0.3333, 0.6667, 0.175], ["N", 0.3333, 0.1667, 0.175], ["N", 0.5, 0.5, 0.175], ["N", 0.6667, 0.8333, 0.175], ["N", 0.5, 0.0, 0.175], ["N", 0.6667, 0.3333, 0.175], ["N", 0.8333, 0.6667, 0.175], ["N", 0.8333, 0.1667, 0.175], ["Ga", 0.0, 0.5, 0.2156], ["Ga", 0.1667, 0.8333, 0.2156], ["Ga", 0.0, 0.0, 0.2156], ["Ga", 0.1667, 0.3333, 0.2156], ["Ga", 0.3333, 0.6667, 0.2156], ["Ga", 0.3333, 0.1667, 0.2156], ["Ga", 0.5, 0.5, 0.2156], ["Ga", 0.6667, 0.8333, 0.2156], ["Ga", 0.5, 0.0, 0.2156], ["Ga", 0.6667, 0.3333, 0.2156], ["Ga", 0.8333, 0.6667, 0.2156], ["Ga", 0.8333, 0.1667, 0.2156], ["N", 0.1667, 0.6667, 0.2289], ["N", 0.3333, 1.0, 0.2289], ["N", 0.1667, 0.1667, 0.2289], ["N", 0.3333, 0.5, 0.2289], ["N", 0.5, 0.8333, 0.2289], ["N", 0.5, 0.3333, 0.2289], ["N", 0.6667, 0.6667, 0.2289], ["N", 0.8333, 1.0, 0.2289], ["N", 0.6667, 0.1667, 0.2289], ["N", 0.8333, 0.5, 0.2289], ["N", 0.0, 0.8333, 0.2289], ["N", 1.0, 0.3333, 0.2289], ["H", 0.3333, 1.0, 0.2501], ["H", 0.1667, 0.1667, 0.2501], ["H", 0.3333, 0.5, 0.2501], ["H", 0.5, 0.8333, 0.2501], ["H", 0.6667, 0.6667, 0.2501], ["H", 0.6667, 0.1667, 0.2501], ["H", 0.8333, 0.5, 0.2501], ["H", 0.0, 0.8333, 0.2501], ["H", 1.0, 0.3333, 0.2501], ["O", 0.1481, 0.7983, 0.8578], ["O", 0.0108, 0.8595, 0.6612], ["N", 0.4098, 0.5966, 0.7829], ["O", 0.512, 0.2651, 0.8026], ["Ga", 0.3392, 0.724, 0.7765], ["O", 0.717, 0.8548, 0.6255], ["Ge", 0.8741, 0.9073, 0.6471], ["N", 1.0, 0.5001, 0.9585], ["O", 0.8569, 0.0292, 0.8967], ["O", 0.9663, 0.4877, 0.6214], ["Ga", 0.3656, 0.5187, 0.824], ["O", 0.2269, 0.3602, 0.8111], ["N", 0.057, 0.3467, 0.9065], ["N", 0.5229, 0.2196, 0.6696], ["Ga", 0.1079, 0.8274, 0.6912], ["Ge", 0.3557, 0.1389, 0.6881], ["Ga", 0.3024, 0.1606, 0.8905], ["O", 0.9509, 0.7323, 0.7683], ["Ga", 0.2924, 0.3003, 0.94], ["O", 0.2977, 0.6489, 0.6211], ["O", 0.4462, 0.4839, 0.9614], ["O", 0.8396, 0.1927, 0.961], ["Ga", 0.5403, 0.8768, 0.8281], ["O", 0.6971, 0.7377, 0.7466], ["N", 0.1861, 0.6737, 0.9091], ["Ga", 0.5652, 0.7335, 0.658], ["O", 0.9459, 0.2572, 0.8152], ["Ga", 0.6465, 0.6437, 0.8414], ["O", 0.4237, 0.3278, 0.9108], ["O", 0.6168, 0.0338, 0.9189], ["O", 0.0551, 0.0753, 0.8021], ["O", 0.9942, 0.8187, 0.9117], ["Ga", 0.3305, 0.0139, 0.9471], ["O", 0.7361, 0.277, 0.7731], ["N", 0.1069, 0.3302, 0.6831], ["O", 0.6455, 0.3708, 0.8686], ["O", 0.6053, 0.0811, 0.8137], ["Ge", 0.1065, 0.1004, 0.7668], ["O", 0.8612, 0.6914, 0.8572], ["O", 0.8163, 0.2893, 0.6688], ["N", 0.7594, 0.1804, 0.866], ["Ga", 0.8241, 0.4857, 0.9419], ["Ge", 0.5933, 0.6255, 0.7734], ["O", 0.482, 0.4536, 0.8413], ["O", 0.8624, 0.6901, 0.6203], ["Ga", 0.5844, 0.4673, 0.8936], ["O", 0.2981, 0.004, 0.9093], ["O", 0.9704, 0.0034, 0.7442], ["O", 0.986, 0.9657, 0.962], ["O", 0.7285, 0.947, 0.8309], ["Ga", 0.3248, 0.431, 0.7588], ["Ge", 0.2977, 0.9547, 0.7491], ["Ga", 0.1872, 0.8271, 0.8939], ["O", 0.8245, 0.1902, 0.7224], ["O", 0.6223, 0.5053, 0.6968], ["O", 0.7836, 0.3301, 0.9166], ["O", 0.6806, 0.3371, 0.9624], ["Ga", 0.9836, 0.6562, 0.6409], ["Ge", 0.8115, 0.3185, 0.7406], ["O", 0.6681, 0.2984, 0.6206], ["O", 0.8568, 0.1893, 0.6183], ["O", 0.216, 0.13, 0.6672], ["O", 0.3239, 0.977, 0.6582], ["Ge", 0.2642, 0.4711, 0.6951], ["Ga", 0.886, 0.8181, 0.7433], ["Ga", 0.4893, 0.291, 0.8385], ["Ga", 0.8631, 0.66, 0.8002], ["Ga", 0.3158, 0.7991, 0.6482], ["O", 0.3113, 0.5304, 0.7279], ["O", 0.4817, 0.8355, 0.6631], ["O", 0.8361, 0.5431, 0.6674], ["Ga", 0.7799, 0.1316, 0.8291], ["O", 0.4968, 0.5693, 0.6185], ["N", 0.2317, 0.7678, 0.7514], ["N", 0.1951, 0.3368, 0.6227], ["O", 0.3891, 0.2575, 0.7156], ["O", 0.0864, 0.1838, 0.858], ["Ga", 0.6967, 0.3685, 0.6805], ["N", 0.7004, 0.6558, 0.8045], ["O", 0.273, 0.5538, 0.8658], ["O", 0.4966, 0.6894, 0.8384], ["N", 0.1701, 0.8383, 0.9601], ["O", 0.5026, 0.0028, 0.6191], ["N", 0.6314, 0.6535, 0.8812], ["Ga", 0.0337, 0.6606, 0.7441], ["Ga", 0.4661, 0.6844, 0.8793], ["Ga", 0.9174, 0.2148, 0.6904], ["O", 0.158, 0.1634, 0.9109], ["O", 0.4766, 0.0568, 0.7575], ["O", 0.9284, 0.0748, 0.6651], ["Ga", 0.8199, 0.7194, 0.8933], ["O", 0.6184, 0.7822, 0.9614], ["Ge", 0.6928, 0.0274, 0.8879], ["O", 0.9673, 0.4753, 0.7414], ["O", 0.0222, 0.0063, 0.6209], ["N", 0.9532, 0.7364, 0.7152], ["O", 0.541, 0.88, 0.8732], ["Ge", 0.0243, 0.1813, 0.8915], ["O", 0.2656, 0.9771, 0.7106], ["O", 0.1381, 0.7074, 0.6679], ["O", 0.751, 0.5538, 0.9153], ["O", 0.3428, 0.1397, 0.6184], ["O", 0.6844, 0.3442, 0.7207], ["O", 0.4113, 0.6095, 0.9151], ["N", 0.5093, 0.4486, 0.758], ["Ge", 0.3282, 0.5061, 0.6337], ["Ge", 0.9917, 0.6448, 0.8506], ["Ge", 0.1278, 0.5153, 0.8875], ["N", 0.3931, 0.5506, 0.6686], ["Ge", 0.0027, 0.8305, 0.9484], ["O", 0.156, 0.3219, 0.9609], ["Ga", 0.7977, 0.6575, 0.6899], ["O", 0.8693, 0.6679, 0.963], ["O", 0.7442, 0.7769, 0.6724], ["O", 0.3876, 0.828, 0.8068], ["Ga", 0.1163, 0.2189, 0.6538], ["Ge", 0.568, 0.1619, 0.7867], ["O", 0.3158, 0.1661, 0.9612], ["N", 0.9641, 0.4948, 0.871], ["Ge", 0.0746, 0.2163, 0.8222], ["O", 0.4966, 0.0492, 0.9634], ["Ga", 0.0053, 0.338, 0.9439], ["Ga", 0.1678, 0.665, 0.9466], ["Ge", 0.7908, 0.3441, 0.8791], ["Ge", 0.5505, 0.3993, 0.7265], ["Ge", 0.4636, 0.6468, 0.9483], ["Ga", 0.1745, 0.9848, 0.6377], ["O", 0.2232, 0.035, 0.7672], ["O", 0.3237, 0.6653, 0.9645], ["O", 0.1609, 0.8198, 0.6192], ["O", 0.9704, 0.6026, 0.8157], ["Ga", 0.6762, 0.1766, 0.9429], ["O", 0.3508, 0.1474, 0.8567], ["Ge", 0.479, 0.1252, 0.6375], ["Ge", 0.8325, 0.3169, 0.6328], ["O", 0.169, 0.2676, 0.7549]]}, "definitions": "The barrier for holes is the channel's valence edge less the insulator's, and that for electrons is the insulator's conduction edge less the channel's. By our own rule, the glass's valence edge passes over one filled level for every 20 anions, which in oxides usually puts it 0.2 to 0.7 eV under the highest, and with nitrogen can put it further. Its conduction edge passes over up to as many empty levels that are spread over fewer than ten atoms.", "run_times": ["r²SCAN and HSE06 on the channel's crystal (4 atoms): 11 s on 16 vCPUs (Intel Xeon).", "melt, quench and vibrations of the glass with PET-MAD, 6 runs (122 atoms): 2,228 to 2,553 s each on 4 vCPUs (AMD EPYC).", "r²SCAN relaxation of the glass in the DFT code, 6 runs (122 atoms): 348 to 610 s each on 16 vCPUs (Intel Xeon).", "levels of the glass in the DFT code, once with HSE06 and twice with dielectric-dependent PBE0, 6 runs (122 atoms): 679 to 1,600 s each on 16 vCPUs (Intel Xeon).", "melt and quench of the insulator on the channel with PET-MAD, 10 runs (304 atoms): 1,216 to 1,947 s each on 16 vCPUs (AMD EPYC).", "r²SCAN relaxation of the stack in the DFT code, 10 runs (394 atoms): 496 to 2,121 s each on 16 vCPUs (Intel Xeon)."]}